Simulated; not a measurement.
{"material": "amorphous Ge₃₄Sn₁₃Se₅₃", "family": "selector and phase-change alloys", "design": {"base": "Se", "second": "Ge", "second_percent": 34, "third": "Sn", "third_percent": 13, "fourth": null, "fourth_percent": 0}, "nominal_atomic_percent": {"Ge": 34.0, "Se": 53.0, "Sn": 13.0}, "method": "One cell of this glass, which learned potentials quenched from the melt and DFT then relaxed. One cell's values scatter about the glass's. The melts were cooled under a load, which was chosen to bring six trial glasses near their measured densities. So fast a quench leaves more disorder than a real glass has, and the composition may really crystallise or unmix. The cells were relaxed in r²SCAN+rVV10 at one k-point, without spin, first by VASP and then more tightly by our DFT code, which moved this cell's atoms by up to 0.83 Å. The density, the neighbours, the spectrum and HSE06's levels are our DFT code's, of the cells as it left them. The moduli, the formation energy and any dielectric constant are VASP's, of the cells as VASP had left them. A cell counts as relaxed if no force is over 0.15 eV/Å. A learned potential proposes how the ions follow a strain or a field, and directions in which it slides are pinned. That can leave one cell's modulus a fifth too high. The moduli are Voigt's averages, an upper bound. Neighbours are counted within 0.4 Å of the sum of their covalent radii but not across four-membered rings, and their means are over the atoms. The mean bond length averages each kind of bond's median. The formation energy is from the elements' crystals and molecules, whose runs had their own cutoff and k-meshes, with no correction. The electrons' responses are plain r²SCAN's. The spectrum is our DFT code's, of independent electrons on a 2×2×2 mesh, with the empty bands raised by HSE06's shift. Tauc's line is fitted where α is 100,000 to 400,000 per cm. The index is at 1550 nm, from that spectrum alone. The index leaves out the defects' absorption, below the Tauc gap or under 0.25 eV in r²SCAN. From that cut up to the foot of the range of Tauc's fit, or to 0.2 eV above the cut if that is higher, ε₂ is capped by a curve of Tauc's form, (1 − cut/E)², which is scaled to meet the spectrum there, so that ε₂ falls to zero with no step. That shape is a choice. The cut, and the share of ε₂ that the cap keeps, are the whole glass's. A nearly gapless cell's index can be a fifth from the others'. In plain r²SCAN this cell's gap is 0.38 eV at Γ, but 0.21 eV on the spectrum's mesh, so a gap at Γ overstates its band gap.", "check_against_measurements": {"summary": "Against measurements on chalcogenide films and glasses, this method's mean error, and its root-mean-square error in a change, were: density 3% low and 4% (32 cases, and 1 with no value); Young's modulus 14% low and 20% (32 cases); index 7% high and 11% (18 cases); dielectric constant κ 4% high and 24% (8 cases, and 2 with no value); Tauc gap 22% low and 29% (27 cases). Over amorphous materials of all sorts, they were 1% high and 2% for 50 bond lengths, and 1% high and 13% for 53 coordination numbers. Between like materials the Tauc gap did no better than predicting no change. There were too few cases to judge dielectric constant κ. No formation energy or thermal conductivity was compared. The check didn't have the cap on the spectrum, or our DFT code's relaxation, spectra and levels, so the errors with those are untested.", "properties": {"density": {"bar": "met", "least_change_taken_as_resolved": "10%"}, "Young's modulus": {"bar": "missed, with an error in a change of 20%, against a bar of 13% and 44% for predicting no change", "least_change_taken_as_resolved": "22%"}, "refractive index": {"bar": "missed, with an error in a change of 11%, against a bar of 3.5% and 22% for predicting no change", "least_change_taken_as_resolved": "13%"}, "mean bond length": {"bar": "missed, with an error in a change of 2.7% among films, against a bar of 2% and 22% for predicting no change", "least_change_taken_as_resolved": "4%"}, "mean coordination number": {"bar": "missed, with an error in a change of 13% (15% among films), against a bar of 10% and 69% for predicting no change", "least_change_taken_as_resolved": "17%"}}, "failed": {"Tauc gap, between like materials": "an error in a change of 29%, against a bar of 9% and 24% for predicting no change"}}, "atoms_in_the_cell": {"Ge": 34, "Se": 53, "Sn": 13}, "density_g_per_cm3": 5.036, "youngs_modulus_gpa": null, "mean_coordination": 2.98, "mean_bond_length_angstrom": 2.555, "formation_energy_ev_per_atom": -0.207, "refractive_index": 3.492, "tauc_gap_ev": null, "bulk_modulus_gpa": null, "shear_modulus_gpa": null, "hse06_gap_between_levels_at_gamma_ev": 0.589, "failures": ["It gave no response to a field. As VASP had left it, its gap in r²SCAN is under 0.25 eV, which is too narrow for a finite field."], "structure_from_the_learned_potential": {"cubic_cell_side_angstrom": 13.916, "positions_angstrom": {"Ge": [[0.705, 0.133, 6.44], [12.394, 12.945, 5.721], [8.641, 13.263, 2.683], [13.573, 6.689, 10.777], [11.788, 2.45, 5.931], [1.757, 11.316, 8.698], [13.528, 6.504, 0.913], [13.217, 7.497, 3.249], [6.89, 0.395, 13.093], [6.115, 10.792, 0.702], [8.202, 1.807, 9.985], [10.973, 11.562, 7.281], [3.382, 13.871, 1.597], [5.963, 8.102, 5.327], [3.078, 10.184, 6.044], [3.128, 5.627, 10.32], [6.338, 7.954, 11.185], [12.023, 6.08, 6.464], [10.318, 9.849, 1.992], [0.682, 3.22, 8.675], [13.43, 2.124, 13.209], [1.34, 6.816, 7.516], [2.278, 4.475, 13.636], [0.179, 9.694, 4.173], [6.304, 13.681, 3.63], [7.828, 6.44, 8.274], [12.487, 10.637, 10.589], [5.938, 6.067, 2.082], [6.373, 3.238, 6.942], [4.483, 13.728, 13.341], [12.44, 4.263, 0.193], [12.473, 10.478, 0.591], [8.931, 0.849, 7.775], [5.574, 6.009, 13.54]], "Se": [[12.666, 8.231, 13.441], [4.726, 11.483, 12.722], [1.477, 0.022, 8.693], [0.853, 10.817, 11.191], [1.141, 4.312, 11.521], [12.848, 5.138, 8.684], [10.777, 5.214, 12.629], [4.301, 2.431, 6.131], [11.375, 3.936, 2.297], [11.854, 0.661, 0.684], [11.021, 10.982, 12.495], [3.46, 7.661, 6.236], [7.657, 9.867, 11.215], [5.34, 8.275, 2.76], [1.981, 6.735, 0.446], [11.322, 0.742, 4.359], [11.903, 12.512, 9.297], [8.027, 5.165, 2.736], [5.968, 1.771, 2.337], [4.429, 4.918, 3.459], [1.759, 7.738, 9.881], [8.037, 12.498, 0.344], [2.416, 13.344, 4.989], [5.552, 10.547, 5.638], [1.47, 12.522, 0.72], [8.398, 8.412, 6.801], [8.572, 8.716, 0.759], [10.454, 4.377, 5.738], [4.528, 3.926, 13.121], [13.866, 5.822, 4.834], [7.467, 6.017, 12.077], [9.036, 11.051, 3.627], [4.495, 7.966, 12.698], [4.799, 12.084, 2.506], [2.398, 10.147, 3.569], [6.261, 3.11, 9.304], [11.851, 8.565, 9.6], [7.18, 13.61, 10.763], [5.584, 7.554, 8.983], [13.89, 9.57, 6.504], [8.391, 2.269, 13.303], [7.959, 1.821, 5.829], [12.83, 11.738, 3.631], [12.101, 1.972, 11.06], [2.626, 4.626, 8.026], [3.23, 0.876, 11.625], [4.064, 11.23, 9.491], [1.4, 3.069, 1.369], [0.316, 2.587, 6.041], [10.882, 7.991, 3.677], [11.3, 1.407, 7.969], [6.872, 5.42, 6.235], [8.759, 12.472, 7.051]], "Sn": [[9.756, 8.372, 12.199], [10.377, 0.27, 12.318], [11.21, 8.819, 6.887], [4.516, 13.858, 9.275], [2.797, 7.196, 3.531], [6.686, 10.242, 8.261], [3.408, 2.327, 3.311], [0.791, 13.564, 12.174], [4.955, 13.757, 6.086], [0.035, 0.192, 2.42], [8.894, 2.387, 2.134], [10.041, 6.315, 1.437], [10.424, 3.886, 10.255]]}}, "structure_relaxed_by_dft": {"cubic_cell_side_angstrom": 13.93, "positions_angstrom": {"Ge": [[0.653, 0.124, 6.474], [12.36, 13.024, 5.755], [8.678, 13.131, 2.709], [13.831, 6.449, 10.874], [11.78, 2.491, 5.959], [1.52, 11.557, 8.978], [13.686, 6.382, 1.037], [13.416, 7.604, 3.273], [6.799, 0.407, 13.074], [6.202, 10.761, 0.565], [8.199, 1.723, 9.977], [10.972, 11.658, 7.356], [3.323, 13.729, 1.637], [5.971, 8.196, 5.207], [3.173, 10.387, 6.068], [3.293, 5.57, 10.184], [6.389, 7.961, 11.104], [12.149, 6.117, 6.553], [10.272, 9.72, 2.045], [0.839, 3.238, 8.548], [13.465, 2.121, 13.326], [1.358, 7.045, 7.506], [2.358, 4.462, 13.607], [0.099, 9.772, 4.619], [6.307, 13.611, 3.567], [7.871, 6.484, 8.314], [12.281, 10.617, 10.609], [5.884, 6.079, 2.02], [6.444, 3.313, 6.911], [4.4, 13.68, 13.36], [12.536, 4.314, 0.112], [12.441, 10.312, 0.66], [8.907, 0.871, 7.721], [5.619, 5.999, 13.481]], "Se": [[12.509, 8.038, 13.641], [4.765, 11.465, 12.642], [1.151, 0.054, 8.84], [0.692, 10.767, 11.154], [1.297, 4.191, 11.443], [12.951, 5.018, 8.748], [10.63, 5.071, 12.743], [4.372, 2.479, 6.1], [11.392, 4.081, 2.221], [11.846, 0.768, 0.787], [10.94, 10.874, 12.617], [3.47, 7.765, 6.188], [7.821, 9.797, 11.152], [5.297, 8.312, 2.693], [2.051, 6.746, 0.287], [11.289, 0.808, 4.376], [11.644, 12.583, 9.487], [8.004, 5.139, 2.648], [5.981, 1.695, 2.219], [4.43, 4.955, 3.465], [1.908, 7.665, 9.983], [8.029, 12.556, 0.292], [2.482, 13.358, 5.186], [5.76, 10.628, 5.568], [1.384, 12.389, 0.768], [8.58, 8.489, 6.896], [8.628, 8.434, 0.69], [10.516, 4.438, 5.806], [4.606, 3.878, 13.135], [0.027, 5.819, 4.877], [7.434, 5.942, 11.924], [8.678, 10.798, 3.472], [4.557, 7.967, 12.645], [4.858, 11.962, 2.418], [2.259, 10.208, 3.672], [6.371, 3.188, 9.28], [11.761, 8.532, 9.607], [7.011, 13.605, 10.704], [5.609, 7.644, 8.889], [0.383, 10.379, 7.259], [8.352, 2.289, 13.248], [8.04, 1.913, 5.776], [12.728, 11.751, 3.711], [12.173, 1.994, 11.129], [2.615, 4.822, 7.817], [3.037, 0.825, 11.724], [3.839, 11.307, 9.251], [1.481, 3.039, 1.316], [0.313, 2.568, 6.015], [10.907, 7.789, 3.531], [11.259, 1.484, 8.039], [6.946, 5.488, 6.245], [8.764, 12.548, 6.909]], "Sn": [[9.849, 8.224, 12.105], [10.369, 0.338, 12.352], [11.307, 8.925, 6.891], [4.353, 0.078, 9.307], [2.735, 7.323, 3.52], [6.86, 10.318, 8.164], [3.526, 2.338, 3.297], [0.601, 13.57, 12.35], [5.136, 13.823, 6.09], [0.002, 0.076, 2.504], [8.794, 2.385, 2.115], [10.044, 6.246, 1.384], [10.495, 3.785, 10.16]]}}, "structure_as_vasp_had_left_it": {"cubic_cell_side_angstrom": 13.946, "positions_angstrom": {"Ge": [[0.669, 0.123, 6.488], [12.389, 13.004, 5.746], [8.65, 13.248, 2.724], [13.677, 6.661, 10.796], [11.824, 2.465, 5.947], [1.514, 11.248, 8.89], [13.603, 6.464, 0.973], [13.324, 7.594, 3.264], [6.929, 0.379, 13.065], [6.214, 10.806, 0.702], [8.281, 1.784, 10.029], [10.984, 11.63, 7.37], [3.379, 13.877, 1.575], [6.009, 8.178, 5.271], [3.137, 10.307, 5.995], [3.194, 5.677, 10.327], [6.333, 7.956, 11.164], [12.171, 6.104, 6.527], [10.248, 9.83, 2.022], [0.839, 3.211, 8.676], [13.527, 2.154, 13.241], [1.375, 6.942, 7.503], [2.316, 4.458, 13.647], [0.166, 9.823, 4.266], [6.287, 13.718, 3.63], [7.786, 6.476, 8.392], [12.413, 10.64, 10.679], [5.919, 6.073, 2.068], [6.451, 3.261, 6.979], [4.527, 13.717, 13.351], [12.46, 4.282, 0.123], [12.406, 10.433, 0.604], [8.967, 0.879, 7.782], [5.62, 5.998, 13.555]], "Se": [[12.555, 8.166, 13.56], [4.801, 11.455, 12.747], [1.409, 13.882, 8.759], [0.741, 10.805, 11.387], [1.194, 4.281, 11.529], [12.962, 5.067, 8.749], [10.684, 5.104, 12.659], [4.356, 2.463, 6.17], [11.317, 3.964, 2.227], [11.938, 0.684, 0.672], [10.916, 10.952, 12.57], [3.466, 7.733, 6.161], [7.757, 9.798, 11.124], [5.288, 8.299, 2.691], [2.009, 6.742, 0.371], [11.355, 0.787, 4.337], [11.922, 12.568, 9.418], [8.028, 5.167, 2.749], [5.927, 1.78, 2.332], [4.405, 4.975, 3.497], [1.813, 7.783, 9.936], [8.095, 12.537, 0.342], [2.425, 13.403, 5.053], [5.657, 10.632, 5.597], [1.442, 12.505, 0.731], [8.424, 8.497, 7.021], [8.551, 8.639, 0.702], [10.539, 4.408, 5.809], [4.574, 3.897, 13.166], [0.023, 5.836, 4.798], [7.437, 5.97, 11.993], [8.837, 10.98, 3.604], [4.564, 8.004, 12.778], [4.827, 12.093, 2.494], [2.37, 10.208, 3.515], [6.348, 3.113, 9.341], [11.889, 8.582, 9.59], [7.218, 13.592, 10.756], [5.485, 7.604, 8.98], [0.109, 9.938, 6.627], [8.41, 2.294, 13.295], [8.06, 1.886, 5.829], [12.775, 11.806, 3.625], [12.221, 1.993, 11.069], [2.685, 4.757, 7.994], [3.197, 0.761, 11.625], [3.916, 11.174, 9.361], [1.436, 3.033, 1.354], [0.333, 2.58, 6.063], [10.902, 7.97, 3.628], [11.346, 1.39, 7.993], [6.934, 5.444, 6.31], [8.756, 12.525, 7.124]], "Sn": [[9.806, 8.278, 12.196], [10.44, 0.319, 12.279], [11.269, 8.901, 6.856], [4.422, 13.783, 9.272], [2.75, 7.271, 3.468], [6.676, 10.278, 8.289], [3.415, 2.402, 3.375], [0.707, 13.564, 12.251], [4.955, 13.807, 6.098], [0.055, 0.175, 2.447], [8.831, 2.443, 2.129], [10.054, 6.332, 1.426], [10.566, 3.866, 10.185]]}}, "notes_on_the_results": {"why_null": "Values of tauc_gap_ev that aren't known to be sound are left out. Values of youngs_modulus_gpa, bulk_modulus_gpa and shear_modulus_gpa that aren't known to be sound are left out."}, "run_times": ["melt and quench on a learned NEP in LAMMPS, and an anneal on PET-MAD-S 1.6, 6 runs (100 atoms): 1,340 to 1,678 s each on 4 vCPUs (AMD EPYC).", "r²SCAN+rVV10 relaxation in our DFT code, 6 runs (100 atoms): 79 to 291 s each on 8 vCPUs (AMD EPYC, Intel Xeon).", "r²SCAN optical spectrum and HSE06 levels in our DFT code, 6 runs (100 atoms): 104 to 189 s each on 16 vCPUs (AMD EPYC, Intel Xeon)."]}